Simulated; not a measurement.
{"formula": "SrMgSnSe4", "space_group": "Fdd2", "property": "the gap and the moments in a hybrid functional", "method": {"name": "a hybrid functional, starting from the crystal as relaxed in r²SCAN+rVV10", "program": "dft", "settings": {"hybrid": "PBE0"}, "run_in": "PBE0", "as_run": ["The DFT code calculated the crystal as relaxed in r²SCAN+rVV10, with no atom moved, in PBE0, which has 25% exact exchange at every range, with the rest of exchange and correlation from PBE."], "in_general": "Bands and any moments are made self-consistent in the hybrid from the ground state's magnetic order, with atoms held and without spin–orbit coupling. The less a crystal screens, the more exact exchange it needs. In our tests against 125 nonmagnetic solids' measured gaps, HSE06 was mostly nearer where PBE0 gave under 5 eV, which averaged 0.5 too wide. PBE0 was nearer above. Beyond 6.5 eV both fell short. The DFT code gives the levels and the moments, and our own scripts find the band edges among them."}, "notes": ["The DFT code calculated the crystal as relaxed in r²SCAN+rVV10, with no atom moved, in PBE0, which has 25% exact exchange at every range, with the rest of exchange and correlation from PBE."], "structure": {"cell": {"a": 21.787, "b": 21.918, "c": 13.425}, "sites": [["Sr", "8a", 0, 0, 0], ["Sr", "8a", 0, 0, 0.496], ["Sr", "16b", 0.0018, 0.2473, 0.9976], ["Mg", "16b", 0.0732, 0.3745, 0.283], ["Mg", "16b", 0.1126, 0.3764, 0.7501], ["Sn", "16b", 0.0693, 0.1252, 0.2067], ["Sn", "16b", 0.1151, 0.1246, 0.7473], ["Se", "16b", 0.0319, 0.1232, 0.8767], ["Se", "16b", 0.0328, 0.3758, 0.6137], ["Se", "16b", 0.037, 0.3743, 0.1026], ["Se", "16b", 0.0389, 0.1268, 0.3875], ["Se", "16b", 0.1231, 0.2147, 0.6286], ["Se", "16b", 0.1236, 0.0365, 0.6249], ["Se", "16b", 0.124, 0.0348, 0.1288], ["Se", "16b", 0.1241, 0.2146, 0.1257]], "relaxed_in": "r²SCAN+rVV10", "starting_structure": "a measured one from the Crystallography Open Database"}, "values": {"band_gap_by_PBE0_in_eV": 3.51}, "notes_on_the_results": {"notes": ["Band gap (PBE0): 3.51 eV, direct, at Γ. r²SCAN+rVV10's own gap is 2.40 eV, and direct."]}, "run_times": {"this_calculation": ["PBE0 single point with band energies (56 atoms, 4 k-points, bands at 3 k-points): 7.4 min on 32 vCPUs (Intel Xeon)."]}}